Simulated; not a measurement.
{"formula": "Bi3InSn2Se8", "space_group": "C2/m", "property": "point defect", "of": {"defect": "F on Se's site", "site": ["Se", "4i", 0.1184, 0, 0.4648]}, "method": {"name": "HSE06 supercell at one k-point, with the atoms held where r²SCAN+rVV10 left them after a search in PBEsol, and corrected for its size", "program": "VASP 6.6.1, with our DFT code for the band gap and the permittivities, and pydefect 0.10.1 for the correction", "known_error": "Twenty donors' levels were 0.13 eV from measured ones on average, but the eight deeper than 0.1 eV were 0.3 off and the worst 1.2."}, "notes": ["Charges from +1 to −1 were calculated, in a supercell of 70 atoms whose images lie 12.4 Å apart. There, at one mean-value k-point, away from Γ, VASP relaxed 13 defect structures with PBEsol, and then, with r²SCAN+rVV10, the best at each charge that the defect held. A relaxation stops, often at its first step in the second functional, once it is predicted to gain under 4 meV more in the first or 8 meV in the second, and that gain is counted. One that runs out of steps may have up to 50 meV left. The size correction (after Kumagai and Oba) uses a static permittivity of 26 to 69 by axis. Of three sites it is on the one that is lowest at a charge of +1, by 0.06 and 0.27 eV in PBEsol. Its other charges were started only there, and on another site its levels may differ. Of the four sites that Se has, only three were calculated.", "Only the nearest neighbours are listed, so longer bonds may be left out.", "A shallow level's depth isn't the hybrid's own, since the model takes its mass and permittivity from the study in r²SCAN.", "The remaining notes are on the crystal's structure and ground state.", "Without spin–orbit coupling, the gap in r²SCAN+rVV10 of a compound of Pb, Bi or Po can be far wider than the real one, as it is in PbTe and Bi₂Te₃.", "With spin–orbit coupling a gap in r²SCAN+rVV10 is usually too narrow, so it needn't be nearer the real one than the gap without."], "caution": "Some of these results are doubtful; see the notes after them.", "structure": {"cell": {"a": 13.636, "b": 4.123, "c": 15.429, "beta": 114.09}, "sites": [["Bi", "2a", 0, 0, 0], ["Bi", "4i", 0.3495, 0, 0.1396], ["In", "2d", 0, 0.5, 0.5], ["Sn", "4i", 0.2819, 0, 0.6428], ["Se", "4i", 0.0028, 0, 0.1918], ["Se", "4i", 0.1184, 0, 0.4648], ["Se", "4i", 0.3354, 0, 0.9365], ["Se", "4i", 0.3397, 0, 0.3209]], "relaxed_in": "r²SCAN+rVV10", "starting_structure": "a calculated one from the Open Quantum Materials Database"}, "values": {"host_band_gap_eV": 0.65, "stable_charges": [1, 0], "transition_levels": [{"charges": "+1/0", "above_valence_band_eV": 0.65, "below_conduction_band_eV": 0.0, "kind": "shallow donor"}]}, "ground_state": {"method": "r²SCAN+rVV10", "program": "our DFT code", "energy_above_hull_meV_per_atom": 8, "magnetic_order": "none"}, "notes_on_the_results": {"notes": ["VASP then ran HSE06 on two of the defect's structures and on the perfect cell, with the atoms held. Those are the states that were stable in r²SCAN or might become so, and the hybrid hasn't tested any other charge. The valence-band top is the perfect cell's highest level, moved by r²SCAN's step from its k-point to the true top, and the gap of 0.7 eV is HSE06's by our DFT code. Spin–orbit coupling is left out, and may narrow that gap by up to about 1 eV.", "As the Fermi level rises through the gap, the defect's charge goes from +1 to 0. (+1/0) is shallow: no deeper state of its electron was found, and a hydrogen-like model with a calculated band mass of 0.18 free-electron masses binds it by under 0.01 eV. No negative state was found to be stable in the gap.", "Counting from the valence-band top, the study from r²SCAN+rVV10's energies, in the same gap, has (+1/0) shallow, under 0.01 eV from the conduction-band bottom by a hydrogen-like model.", "At a charge of +1, it has 3 Sn at 2.08 to 3.22 Å, where Se had 3 Sn at 2.74 to 3.27 Å and 2 In at 2.80 Å (of which 2 In are now 3.39 to 3.50 Å away), and lies 0.7 Å off the site.", "In HSE06 some of the charge is in a band at a charge of 0, so that state is left out.", "At a charge of −1 the extra electrons spread widely from each of the search's usual starting structures that settled in PBEsol, whose conduction band lies too low. So four distorted starting structures were relaxed again at a k-point where that band lies 0.22 eV higher. None gave a settled structure with those electrons localised in the gap. A DX centre isn't ruled out.", "These further numbers aren't settled. A state at a charge of 0 isn't counted, since some of the charge is in a band. If it is counted, then by HSE06's own states, at +1 and 0, (+1/0) lies 0.56 eV inside the conduction band. The energy of so spread an electron depends on the cell. At its one k-point, the perfect crystal's lowest empty level lies 0.64 eV above the conduction-band bottom, and the electron gains up to 0.07 eV by exchange with itself.", "The remaining notes are on the crystal's structure and ground state.", "Spin–orbit coupling takes the ground state's density of states at the Fermi level from 0.00 to 0.03 per eV per atom."]}, "run_times": {"this_property": ["Our DFT code, r²SCAN single point (14 atoms, 36 k-points): 12 s on 4 vCPUs (AMD EPYC).", "Our DFT code, r²SCAN single point (14 atoms, 135 k-points): 10 s on 16 vCPUs (Intel Xeon).", "Our DFT code, r²SCAN single point with band energies, 3 runs (14 atoms, 80 k-points): from 26 s (bands at 10 k-points) to 75 s (bands at 98 k-points) on 4 vCPUs (Intel Xeon), summing to 2.2 min.", "Our DFT code, r²SCAN single point with band energies, 3 runs (14 atoms): from 7 s (64 k-points, bands at 4 k-points) to 15 s (80 k-points, bands at 10 k-points) on 16 vCPUs, summing to 32 s.", "Our DFT code, HSE06 single point with band energies (14 atoms, 40 k-points, bands at 4 k-points): 3.2 min on 32 vCPUs (AMD EPYC).", "Our DFT code, r²SCAN DFPT Γ-point phonons, permittivity and Born charges with their ground state (14 atoms, 135 k-points, 270-point k-mesh for the density and further k-points of its own for the field's response): 5.9 min on 16 vCPUs (AMD EPYC).", "pydefect, finite-size charge corrections, 12 runs: 2 to 3 s each on 4 vCPUs, summing to 27 s.", "Its runs, timed or not, include those on the perfect crystal, and the semilocal search for the defect's structures."]}}